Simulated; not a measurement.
{"formula": "KMnBr5", "space_group": "P-1", "property": "band gap", "method": {"name": "HSE06, without phonons or spin–orbit coupling", "program": "dft", "known_error": "We have no test on such magnets, and in our tests on 44 magnetic insulators of 3d metals HSE06 missed the measured gap by 0.7 eV on average."}, "notes": ["The least direct gap is taken within one spin.", "HSE06's band edges were sought on its k-mesh, at points where the ground state's bands lie at or near their edges, and where its own levels pointed to a narrower gap. So a place that symmetry doesn't fix is usually taken from those bands, and is only rough.", "HSE06 can hold up moments and open a false gap in a compound that is really a metal, as many with one d electron or a mixed valence are.", "Coordinates of k are in the reciprocal axes of the conventional cell.", "The remaining notes are on the crystal's structure and ground state.", "r²SCAN+U+rVV10 can choose the wrong magnetic order, or give one to a crystal that really has none."], "values": {"band_gap_eV": 1.28, "gap_type": "between opposite spins", "valence_top_at": "zone-boundary point k = (0, 0, 0.5)", "conduction_bottom_at": "near k = (0.2, −0.13, 0.49)", "least_direct_gap_eV": 1.36, "least_direct_gap_at": "zone-boundary point k = (0.5, 0.5, 0.5)", "sizes_of_the_largest_moments_within_atomic_spheres_μB": {"Mn": 3.97}}, "structure": {"cell": {"a": 7.085, "b": 7.308, "c": 9.878, "alpha": 72.05, "beta": 72.97, "gamma": 63}, "sites": [["K", "2i", 0.3929, 0.4138, 0.3269], ["Mn", "1a", 0, 0, 0], ["Mn", "1b", 0, 0, 0.5], ["Br", "2i", 0.0751, 0.1025, 0.7319], ["Br", "2i", 0.0895, 0.6287, 0.6218], ["Br", "2i", 0.1921, 0.6289, 0.9896], ["Br", "2i", 0.3807, 0.9112, 0.3896], ["Br", "2i", 0.4342, 0.8753, 0]], "relaxed_in": "r²SCAN+U+rVV10 (U = 1.7 eV on Mn)", "starting_structure": "a calculated one from the Alexandria database"}, "ground_state": {"method": "r²SCAN+U+rVV10", "program": "dft", "energy_above_hull_meV_per_atom": 75, "band_gap_eV": 0.53, "magnetic_order": "ferromagnetic"}, "notes_on_the_results": {"notes": ["The valence top is in the minority spin, and the conduction bottom in the other.", "At their nearest, the two edges' k-points lie 0.27 Å⁻¹ apart.", "The remaining notes are on the crystal's structure and ground state.", "The crystal's relaxation began in space group C2/c with 14 atoms in the primitive cell, and didn't keep that symmetry."]}, "run_times": {"this_property": ["HSE06 single point with band energies (14 atoms, 18 k-points, bands at 8 k-points, spin-polarised): 68 s on 16 vCPUs (Intel Xeon)."]}}